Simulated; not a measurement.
{"formula": "Cs3CeSc2Te6", "space_group": "C2/m", "property": "relaxed structure and formation energy", "method": {"name": "r²SCAN+rVV10", "program": "dft", "known_error": "On compounds with a large volume per atom in our tests, it missed measured formation enthalpies by 0.06 eV per atom and volumes by 1.7% on average. Its competing phases and elements may have used any of our builds. Put on one zero, their energies agreed within 0.13 meV per atom in nine of ten, but about one magnetic run in fifty ended in another state."}, "notes": ["A learned potential took the relaxation's first steps, and DFT finished it. No distortion of lower symmetry was looked for, except any that an order of spins or orbitals brings, so the crystal may be unstable against one.", "The values with spin–orbit coupling rest on a further run, with no atom moved and the spins started along c. All the others leave it out.", "The hull is built from a list of measured and predicted phases of these elements, in the same method. Most of those were relaxed by a learned potential and then loosely by DFT, which in a few left the potential's cell as it was.", "In our tests the cohesive energies of 22 transition metals missed by 0.4 eV per atom on average, and a compound carries its elements' errors in proportion.", "A label such as Cs1 counts that element's sites, in the structure's order.", "The formation energy is relative to bcc Cs, fcc Ce, hcp Sc (ferromagnetic in r²SCAN+rVV10, unlike the real metal; the moments lower that metal by about 40 meV per Sc atom) and trigonal Te.", "Our list of phases has no other structure of this formula, so none was compared.", "r²SCAN leaves the 4f electron of trivalent Ce at the Fermi level, which can make an insulator a metal. A partly filled 4f shell has several states in r²SCAN, and a calculation can end in one that is up to 0.1 eV per atom above the lowest.", "Its gap is called direct or indirect in the zone of the magnetic cell, which is twice as large as the crystal's primitive cell and folds its bands.", "Beside the open 4f shell of trivalent Ce, Eu or Yb, the gap in r²SCAN+rVV10 usually opens at the 4f levels, and was 4 to 8 times too narrow in our tests on five oxides.", "r²SCAN+rVV10 can choose the wrong magnetic order, or give one to a crystal that really has none.", "The moment on Ce is the spin alone, without the orbital moment, which opposes the spin and is usually larger."], "caution": "Some of these results are doubtful; see the notes after them.", "structure": {"cell": {"a": 7.698, "b": 13.328, "c": 9.181, "beta": 106.27}, "sites": [["Cs", "2a", 0, 0, 0], ["Cs", "4g", 0, 0.3406, 0], ["Ce", "2d", 0, 0.5, 0.5], ["Sc", "4h", 0, 0.1674, 0.5], ["Te", "4i", 0.2075, 0, 0.6842], ["Te", "8j", 0.2396, 0.323, 0.6876]], "relaxed_in": "r²SCAN+rVV10", "before_relaxation": {"source": "a calculated one from the Alexandria database", "space_group": "C2/m", "cell": {"a": 7.781, "b": 13.476, "c": 9.241, "beta": 106.35}, "sites": [["Cs", "2a", 0, 0, 0], ["Cs", "4g", 0, 0.3382, 0], ["Ce", "2d", 0, 0.5, 0.5], ["Sc", "4h", 0, 0.1672, 0.5], ["Te", "4i", 0.2085, 0, 0.6829], ["Te", "8j", 0.238, 0.3237, 0.6849]]}}, "values": {"formation_energy_eV_per_atom": -1.535, "energy_above_hull_meV_per_atom": 15, "cohesive_energy_eV_per_atom": 4.05, "band_gap_eV": 0.75, "gap_is_direct": true, "least_direct_gap_eV": 0.75, "density_g_per_cm3": 5.12, "volume_Å3_per_atom": 37.68, "magnetic_order": "antiferromagnetic", "kind_of_order_is_decided_in_this_method": false, "net_moment_μB_per_formula_unit": 0.0, "formation_energy_with_spin_orbit_eV_per_atom": -1.528, "band_gap_with_spin_orbit_eV": 0.7, "dimensions_of_bonding": 3, "is_polar": false, "nearest_neighbours_Å": {"Sc–Te": 2.98, "Ce–Te": 3.17, "Cs–Te": 3.68}, "neighbours": {"Cs1": "6 Te (2 at 3.68 and 4 at 3.82 Å)", "Cs2": "6 Te (2 at 3.71, 2 at 3.79 and 2 at 3.83 Å)", "Ce": "6 Te (2 at 3.17 and 4 at 3.19 Å) [CeTe₆ octahedron, angles 84 to 96°]", "Sc": "6 Te (4 at 2.98 and 2 at 2.99 Å) [ScTe₆ octahedron, angles 83 to 93°]", "Te1": "2 Sc at 2.98 Å, 1 Ce at 3.17 Å and 3 Cs (1 at 3.68 and 2 at 3.79 Å)", "Te2": "2 Sc at 2.98 and 2.99 Å, 1 Ce at 3.19 Å and 3 Cs (1 at 3.71, 1 at 3.82 and 1 at 3.83 Å)"}, "lowest_mixture_of_other_formulas": [{"formula": "CsScTe2", "space_group": "P6_3/mmc", "share_of_atoms": 0.667, "formation_energy_eV_per_atom": -1.485, "structure_is_from": "Alexandria"}, {"formula": "CsCeTe2", "space_group": "R-3m", "share_of_atoms": 0.333, "formation_energy_eV_per_atom": -1.679, "structure_is_by_analogy": true}], "energy_above_that_mixture_meV_per_atom": 15}, "notes_on_the_results": {"notes": ["Through its 6 Te, Ce shares edges with 6 Sc. Through its 6 Te, Sc shares edges with 3 Ce and 3 Sc. That count leaves out Cs.", "The magnetic order is undecided, since the lowest states are too close to rank with confidence. The spins lie 7.7 Å or more apart and hardly couple, so they would be paramagnetic at all but the lowest temperatures."]}, "run_times": {"relaxation_and_ground_state": ["The learned potential PET-MAD, first guess at the structure, which DFT may not use (12 atoms): 13 s on 4 vCPUs (Intel Xeon).", "r²SCAN+rVV10 single point (12 atoms, 3×3×3 k-mesh, spin-polarised): 16 min on 4 vCPUs (Intel Xeon).", "r²SCAN+rVV10 single point, 7 runs (spin-polarised): from 35 s (12 atoms, 48 k-points, light settings) to 91 s (24 atoms, 30 k-points, light settings) on 16 vCPUs (Intel Xeon), summing to 7.5 min.", "r²SCAN+rVV10 relaxation, 3 runs (12 atoms, spin-polarised): from 2.3 min (128 k-points, 2 steps) to 3.4 min (48 k-points, 7 steps) on 16 vCPUs (Intel Xeon), summing to 8.2 min.", "r²SCAN+rVV10 single point (12 atoms, 48 k-points, light settings): 38 s on 4 vCPUs (Intel Xeon).", "r²SCAN+rVV10 single point, 2 runs (24 atoms, spin-polarised, light settings): 34 s (32 k-points) and 64 s (24 k-points) on 16 vCPUs.", "r²SCAN+rVV10 relaxation, 2 runs (24 atoms, 64 k-points, spin-polarised, 2 steps): 62 s to 1.9 min each on 16 vCPUs.", "r²SCAN+rVV10 single point with band energies, 4 runs (24 atoms, spin-polarised): from 1.7 min (18 k-points, bands at 10 k-points) to 5.8 min (64 k-points, bands at 98 k-points) on 16 vCPUs (Intel Xeon), summing to 15 min.", "r²SCAN+rVV10+SOC single point with band energies (24 atoms, 18 k-points, bands at 10 k-points): 3.3 min on 16 vCPUs (Intel Xeon).", "Together these used 11 vCPU-hours."]}}